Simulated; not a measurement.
{"subject": "InSb with N on 3.12% of the Sb sites (4.5×10²⁰ cm⁻³)", "series": ["Dopants on 3.12% of the Sb sites of InSb (4.5×10²⁰ cm⁻³)", "N on Sb in InSb"], "host": {"name": "InSb", "space_group": "F-43m", "conventional_vectors_ang": {"a": [6.521, 0.0, 0.0], "b": [0.0, 6.521, 0.0], "c": [0.0, 0.0, 6.521]}, "about": "Its lattice was relaxed beforehand in our DFT code, with r²SCAN+rVV10.", "conduction_edge_at": "Γ", "valence_edge_at": "Γ"}, "cell": {"about": "One neutral dopant in a periodic cell with the undoped lattice, so the dopants form an ordered array, all of them substitutional, with no pairs, clusters or compensating defects. It doesn't show whether so much can be dissolved, or how much of it would be active in a real sample. In particular, one neutral dopant can't form a negative DX centre by taking another's electron.", "formula": "In32Sb31N", "nearest_dopants_apart_ang": 13.0, "vectors_ang": [[13.041, 0.0, 0.0], [0.0, 13.041, 0.0], [0.0, 0.0, 13.041]]}, "structure": {"method": "r²SCAN in VASP 6.6.1 (our patched build), on a k-mesh of 3×3×3, through Γ, with our own optimiser. PBEsol first relaxed 6 starts with no symmetry in a cell of 64 atoms: the dopant on its site, with its neighbours moved out or in, with a bond broken in either of two ways, and shaken. r²SCAN then relaxed the lowest few there, each with the symmetry that it nearly had, and the best once more with no symmetry and a bond stretched. A form with less symmetry is taken only if it's lower by about 0.03 eV. In r²SCAN, a dopant whose valence differs from the replaced atom's began with a moment, and unless one is given lost it, or was lower without it. A hybrid's own relaxation, which wasn't run, might trap a carrier that this leaves free.", "site": "Sb site, beside 4 In", "point_group": "-43m", "keeps_the_site's_symmetry": true, "dopant's_move_ang": 0.0, "bonds_ang": ["In 2.277", "In 2.277", "In 2.277", "In 2.277"], "the_replaced_atom's_bonds_ang": ["In 2.824", "In 2.824", "In 2.824", "In 2.824"], "atoms_near_the_dopant_ang": ["N 0.000 0.000 0.000", "In 1.315 -1.315 1.315", "In 1.315 1.315 -1.315", "In -1.315 -1.315 -1.315", "In -1.315 1.315 1.315"]}, "lattice_strain": {"method": "r²SCAN in VASP 6.6.1 (our patched build): the doped cell's stress, less the undoped cell's and corrected for the plane waves' cutoff and the forces left on its atoms, over the host's stiffness. This is the strain that would free the cell, to first order, averaged over the dopant's orientations. It includes the free carriers' own effect. The bands below are at the undoped lattice, and the gap's further change is the undoped host's under this strain, in r²SCAN.", "known_error": "Against measured lattices, for 17 dopants in Si, Ge, diamond, GaAs, GaSb and two oxides, the median error in the strain over the dopants' density was 0.25 Å³, or 9%, with every sign right, which passed our check. In those oxides, Nb's in SrTiO₃ was 1% too large, and Sn's in In₂O₃ 37% too small. It has no layered host.", "mean_linear_strain_percent": -0.751, "linear_strain_over_the_dopants'_density_ang3": -16.66, "gap's_further_change_eV": 0.137}, "bands": {"method": "Each method is a self-consistent run in VASP 6.6.1 (our patched build) on the structure above, with a Gaussian smearing of 0.08 eV and no spin–orbit coupling. Our own script unfolds its orbitals by projecting them on the host's Bloch states. A doped cell's band edge is where most of the weight of the host's edge state has gone, so the dopant's own states may lie in the gap beyond it. Where the dopant splits degenerate states, an edge or valley is the mean of those that fold onto one k-point of the cell. Changes are from the same cell with no dopant, and an edge's own shift is against the mean potential at the cores of the host's atoms beyond the dopant's neighbours. A share on an atom is that of the weight within all the atoms' spheres. Carriers count as free where over half of their orbital (or 35%, if that gives a whole number of them) lies on the host's few states nearest the edge, or nearly all on its nearest dozen, and the edge itself holds some. Two filled orbitals that share one such state evenly count as one. The plane waves reach 430 eV, with the PAW files In_d_GW, N_GW and Sb_GW.", "known_error": "For 11 isovalent dopants in tetrahedral hosts and In₂O₃, HSE06's change of gap, with the lattice free, always had the measured sign, and a median error of 0.02 eV, or 18% (15 to 34% in the meta-GGAs). It missed our check on the differences between one host's dopants. In our tests on F in ZnO and Al in Si, a cutoff of 620 eV with finer grids moved the meta-GGAs' change of gap, Fermi level and mass by at most 1%. For Al in 54 atoms of Si, a finer k-mesh moved HSE06's by 3%, 1% and under 1%. The array's shape matters. For 147 dopants in two shapes of cell, scaled to one concentration, r²SCAN's change of gap differed by a median of 0.012 eV (28% of it), and for one in ten by over 0.04 eV, or more than its own size. ", "HSE06, a screened hybrid": {"k_mesh": "2×2×2, shifted off Γ", "spin": "It was run without spin.", "outcome": "It adds no carriers of its own, but the cell has no gap, and so is a semimetal.", "undoped_gap_eV": 0.323, "gap_change_eV": -0.514, "conduction_edge": {"shift_eV": -0.548, "weight_kept_percent": 64, "on_the_dopant_percent": 3.4, "split_between": [{"shift_eV": -0.548, "weight_percent": 64}, {"shift_eV": 0.528, "weight_percent": 25}]}, "valence_edge": {"shift_eV": -0.034, "weight_kept_percent": 93, "on_the_dopant_percent": 0.9}, "gap_between_the_cell's_filled_and_empty_bands_at_the_k_points_run_eV": 0.0, "notes": ["The conduction edge has fallen below the valence edge, so the gap is inverted."]}, "r²SCAN, a meta-GGA": {"k_mesh": "6×6×6, shifted off Γ", "spin": "It was run without spin.", "outcome": "It adds no carriers of its own, but the cell has no gap, and so is a semimetal.", "gap_change_eV": -0.512, "conduction_edge": {"shift_eV": -0.55, "weight_kept_percent": 62, "on_the_dopant_percent": 3.3, "split_between": [{"shift_eV": -0.55, "weight_percent": 61}, {"shift_eV": 0.485, "weight_percent": 28}]}, "valence_edge": {"shift_eV": -0.038, "weight_kept_percent": 92, "on_the_dopant_percent": 1.1}, "gap_between_the_cell's_filled_and_empty_bands_at_the_k_points_run_eV": 0.0, "notes": ["The conduction edge has fallen below the valence edge, so the gap is inverted."]}, "TASK, a meta-GGA made for band gaps": {"k_mesh": "6×6×6, shifted off Γ", "spin": "It was run without spin.", "outcome": "It adds no carriers of its own, but the cell has no gap, and so is a semimetal.", "gap_change_eV": -0.54, "conduction_edge": {"shift_eV": -0.582, "weight_kept_percent": 64, "on_the_dopant_percent": 4.0, "split_between": [{"shift_eV": -0.582, "weight_percent": 64}, {"shift_eV": 0.555, "weight_percent": 26}]}, "valence_edge": {"shift_eV": -0.042, "weight_kept_percent": 93, "on_the_dopant_percent": 1.0}, "gap_between_the_cell's_filled_and_empty_bands_at_the_k_points_run_eV": 0.0, "notes": ["The conduction edge has fallen below the valence edge, so the gap is inverted."]}, "LAK, a meta-GGA made for gaps and bonding": {"k_mesh": "6×6×6, shifted off Γ", "spin": "It was run without spin.", "outcome": "It adds no carriers of its own, but the cell has no gap, and so is a semimetal.", "gap_change_eV": -0.551, "conduction_edge": {"shift_eV": -0.585, "weight_kept_percent": 58, "on_the_dopant_percent": 3.6, "split_between": [{"shift_eV": -0.585, "weight_percent": 58}, {"shift_eV": 0.428, "weight_percent": 30}]}, "valence_edge": {"shift_eV": -0.034, "weight_kept_percent": 92, "on_the_dopant_percent": 1.0}, "gap_between_the_cell's_filled_and_empty_bands_at_the_k_points_run_eV": 0.0, "notes": ["The conduction edge has fallen below the valence edge, so the gap is inverted."]}}, "run_times": ["PBEsol relaxation of a doped cell in VASP, 6 runs (64 atoms): 436 to 1,685 s each on 8 vCPUs (AMD EPYC).", "r²SCAN relaxation of a doped cell in VASP, 3 runs (64 atoms): 863 to 5,530 s each on 32 vCPUs (AMD EPYC).", "r²SCAN stress of the doped cell in VASP (64 atoms): 2,690 s on 32 vCPUs (Intel Xeon).", "r²SCAN stress of the undoped cell in VASP (64 atoms): 1,408 s on 32 vCPUs (AMD EPYC).", "r²SCAN bands of the doped cell in VASP (64 atoms): 2,159 s on 32 vCPUs (AMD EPYC).", "r²SCAN bands of the undoped cell in VASP (64 atoms): 1,892 s on 32 vCPUs (AMD EPYC).", "TASK bands of the doped cell in VASP (64 atoms): 1,667 s on 32 vCPUs (AMD EPYC).", "TASK bands of the undoped cell in VASP (64 atoms): 2,038 s on 32 vCPUs (AMD EPYC).", "LAK bands of the doped cell in VASP (64 atoms): 1,312 s on 32 vCPUs (Intel Xeon).", "LAK bands of the undoped cell in VASP (64 atoms): 1,748 s on 32 vCPUs (AMD EPYC).", "HSE06 bands of the doped cell in VASP (64 atoms): 6,930 s on 32 vCPUs (AMD EPYC).", "HSE06 bands of the undoped cell in VASP (64 atoms): 7,556 s on 32 vCPUs (Intel Xeon)."]}